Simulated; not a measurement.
{"formula": "Tb6Ni2Ga", "space_group": "Immm", "property": "plasma frequency and Fermi velocity", "method": {"name": "r²SCAN", "program": "Our DFT code and BoltzTraP2 26.3.1", "known_error": "In our tests on 28 metals, its plasma frequencies missed the measured ones by 13% in the median and were mostly too high, most of all in the magnets Fe and FeSn, at 1.7 and 2.6 times the measured."}, "notes": ["BoltzTraP2 interpolated the bands from 1530 irreducible k-points. The sums over the Fermi surface are at 300 K, without spin–orbit coupling. The plasma frequency is Drude's, unscreened. All electrons are taken to have one mean free path λ, which isn't calculated. Correlations that make electrons heavier are left out.", "The remaining notes are on the crystal's structure and ground state.", "Tb is calculated as trivalent, with its 4f electrons held in the core, so their moment and levels are left out. Its PAW file is pslibrary's, regenerated with an added f projector that was set by agreement with VASP."], "structure": {"cell": {"a": 9.224, "b": 9.658, "c": 9.921}, "sites": [["Tb", "8l", 0, 0.3045, 0.2334], ["Tb", "8m", 0.1926, 0, 0.1726], ["Tb", "8n", 0.287, 0.3209, 0], ["Ni", "4g", 0, 0.1499, 0], ["Ni", "4i", 0, 0, 0.3775], ["Ga", "2b", 0, 0.5, 0.5], ["Ga", "2d", 0.5, 0, 0.5]], "relaxed_in": "r²SCAN", "starting_structure": "a calculated one from the Materials Project"}, "values": {"plasma_frequency_eV": 1.94, "rms_fermi_velocity_1e5_m_per_s": 2.08, "resistivity_times_mean_free_path_1e-16_ohm_m2": 29.7, "lowest_plasma_frequency_eV": 1.57, "highest_plasma_frequency_eV": 2.23, "resistivity_times_mean_free_path_along_best_axis_1e-16_ohm_m2": 23.3, "resistivity_times_mean_free_path_along_worst_axis_1e-16_ohm_m2": 42.9}, "ground_state": {"method": "r²SCAN", "program": "our DFT code", "energy_above_hull_meV_per_atom": 6, "magnetic_order_without_4f_moments": "none"}, "notes_on_the_results": {"notes": ["The plasma frequency is 2.23 eV along a, 1.97 along c and 1.57 along b, with a root mean square of 1.94. On their own k-mesh, these sums have 0.82 states per eV and atom at the Fermi level.", "The resistivity times λ is 23.3 × 10⁻¹⁶ Ω m² along a, 28.7 along c and 42.9 along b, with a harmonic mean of 29.7."]}, "run_times": {"this_property": ["Our DFT code, r²SCAN single point with band energies, 10 runs (18 atoms, 96 k-points): from 14 s (bands at 38 k-points) to 1.8 min (bands at 765 k-points) on 16 vCPUs (AMD EPYC), summing to 9.8 min.", "BoltzTraP2, band interpolation and Boltzmann transport, 5 runs (18 atoms, 11 bands): from 3 s (216 irreducible k-points) to 12 s (1,530 irreducible k-points) on 4 vCPUs (AMD EPYC), summing to 29 s.", "Together these used 2.6 vCPU-hours."]}}